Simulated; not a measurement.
{"formula": "Mg3AgZn2", "space_group": "Cmmm", "property": "Bader charges", "method": {"name": "r²SCAN, with Bader's analysis of the density", "program": "our DFT code", "known_error": "In our tests on over 100 crystals, our DFT code's and VASP's mean charges of an element differed by 0.01 e in the median, and by about 0.3 e at most, in perchlorates, where our DFT code's match a calculation with all the electrons."}, "notes": ["A Bader charge is not an oxidation state: in a salt it's usually smaller, and in an alloy it also counts how the atoms share the space.", "Our own script averages the atoms' charges, and gives any maximum of the density on a bond between two like atoms of a non-metal or metalloid to those atoms.", "Electrons between the atoms, as in an electride, count as an atom's unless the density has a maximum there."], "values": {"mean_charges_e": {"Mg": 1.55, "Ag": -1.7, "Zn": -1.47}, "mean_basin_volumes_Å3": {"Mg": 6.3, "Ag": 30.5, "Zn": 27.9}}, "structure": {"cell": {"a": 4.664, "b": 13.952, "c": 3.238}, "sites": [["Mg", "2a", 0, 0, 0], ["Mg", "4i", 0, 0.3322, 0], ["Ag", "2c", 0.5, 0, 0.5], ["Zn", "4j", 0, 0.1664, 0.5]], "relaxed_in": "r²SCAN", "starting_structure": "a calculated one from the Alexandria database"}, "ground_state": {"method": "r²SCAN", "program": "our DFT code", "energy_above_hull_meV_per_atom": 44, "magnetic_order": "none"}, "run_times": {"this_property": ["Our DFT code, r²SCAN single point with Bader charges (6 atoms, 864 k-points): 20 s on 4 vCPUs (AMD EPYC)."]}}